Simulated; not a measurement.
{"material": "amorphous Si₅₄Zr₂₅Al₂₁ oxynitride with 51% N", "nominal_atomic_percent": {"Al": 8.37, "N": 30.68, "O": 29.48, "Si": 21.51, "Zr": 9.96}, "how_its_cells_were_made": "The learned potential PET-MAD-S 1.6 cooled 6 melts of about 98 atoms (starting temperature 3700 to 4200 K) at 81 to 93 K/ps, with its pressure corrected to DFT's, to 45% of their starting temperature, and then to 300 K in a few ps. VASP, in r²SCAN+rVV10 without spin, then relaxed each glass's atoms and volume at 0 K. Springs kept the hot anions from pairing. So fast a quench leaves more disorder than a real glass has, and the composition may really crystallise or unmix.", "cell": "Number 5 of 6. One cell's values scatter about the glass's.", "atoms_in_the_cell": {"Al": 8, "N": 30, "O": 29, "Si": 21, "Zr": 10}, "structure": {"method": "A learned potential's quench, last relaxed in r²SCAN+rVV10 by our DFT code.", "cubic_cell_side_angstrom": 10.555, "positions_angstrom": {"Al": [[2.14, 4.47, 3.61], [2.96, 1.67, 10.12], [9.74, 3.71, 8.9], [9.61, 8.77, 8.43], [1.59, 3.36, 1.09], [6.68, 8.72, 3.96], [9.41, 5.99, 7.62], [5.47, 9.9, 1.49]], "N": [[7.7, 6.86, 0.0], [1.9, 8.79, 0.26], [6.57, 0.37, 0.47], [5.71, 7.05, 3.86], [9.95, 5.48, 9.31], [5.32, 6.11, 1.4], [8.39, 1.95, 2.25], [0.01, 1.96, 8.52], [8.56, 2.98, 4.65], [7.8, 8.91, 8.54], [3.67, 10.49, 1.84], [2.27, 5.11, 7.86], [9.43, 5.99, 1.62], [0.27, 1.67, 5.81], [5.39, 1.13, 5.96], [0.13, 8.52, 2.21], [9.51, 2.96, 0.04], [5.84, 2.6, 3.42], [3.33, 6.09, 10.14], [10.18, 7.96, 10.05], [0.59, 3.61, 2.77], [9.68, 4.26, 6.99], [2.49, 8.28, 8.24], [6.71, 3.18, 0.18], [2.18, 4.33, 5.37], [9.91, 10.54, 0.28], [3.02, 7.77, 2.68], [2.9, 10.13, 6.45], [0.55, 8.37, 4.58], [7.39, 4.34, 2.26]], "O": [[4.71, 4.07, 8.8], [5.99, 10.4, 3.58], [1.25, 5.09, 0.87], [1.34, 0.86, 3.12], [1.08, 6.04, 3.29], [2.65, 6.99, 5.73], [5.56, 7.14, 9.16], [8.38, 7.96, 3.76], [5.01, 9.55, 8.07], [10.37, 7.45, 7.39], [7.9, 5.54, 5.28], [6.64, 8.65, 5.79], [6.87, 8.83, 2.04], [8.42, 0.79, 7.02], [0.0, 9.98, 7.52], [7.63, 6.45, 7.74], [3.68, 1.18, 4.24], [9.22, 10.38, 3.57], [3.25, 2.3, 6.83], [6.04, 1.55, 8.56], [3.04, 0.38, 9.06], [3.74, 5.09, 3.11], [4.54, 8.48, 0.6], [7.03, 3.71, 6.77], [4.66, 5.31, 6.29], [3.05, 2.71, 2.19], [1.35, 1.66, 0.42], [4.53, 2.1, 0.23], [2.52, 3.43, 9.97]], "Si": [[0.21, 5.18, 2.12], [1.35, 7.69, 3.22], [3.4, 9.7, 8.08], [4.73, 6.89, 10.53], [0.29, 9.07, 0.6], [2.98, 5.53, 6.32], [6.03, 1.73, 10.19], [3.27, 4.7, 9.18], [2.86, 1.12, 2.74], [9.36, 6.49, 10.54], [9.77, 8.83, 3.64], [8.15, 3.21, 1.03], [5.44, 1.22, 4.27], [4.38, 6.59, 2.86], [10.03, 0.96, 7.17], [3.09, 8.94, 1.36], [10.42, 1.51, 10.21], [8.37, 4.06, 5.91], [3.64, 0.96, 5.99], [7.16, 7.42, 9.05], [7.51, 3.01, 3.36]], "Zr": [[1.23, 3.26, 6.73], [6.73, 10.19, 7.33], [1.49, 8.56, 6.41], [5.24, 3.77, 1.65], [5.33, 3.01, 7.27], [6.3, 6.52, 5.88], [10.2, 1.8, 3.81], [8.23, 10.54, 1.55], [7.42, 6.55, 2.09], [1.55, 6.98, 9.38]]}}, "density": {"method": "The volume that VASP's r²SCAN+rVV10 gave after the learned potential's quench.", "known_error": "It was 4% from the measured density (root mean square) in 45 oxide glasses and dense films.", "g_per_cm3": 3.67}, "thermal_conductivity": {"method": "Calculated by the harmonic theory of Allen and Feldman, in r²SCAN+rVV10 without spin, by our plane-wave PAW DFT code. That relaxed the cell's atoms again at its volume, to 0.003 eV/Å, and found its force constants by perturbation theory, at 500 eV and Γ. They were interpolated to 4×4×4 wavevectors, with the long-ranged forces of the Born charges. A mode's diffusivity sums its couplings to the others by the heat flux, and we gave that sum's delta function a Gaussian's standard deviation of 1.6 meV, which is four spacings of the lower half of the modes. The modes have Bose–Einstein statistics, and the structure is frozen at every temperature. Anharmonicity, the long free paths of sound waves, any electrons' heat and a film's interfaces are left out.", "known_error": "It usually reads low, and it failed its check on films. For about 55 bulk oxide glasses at room temperature, it gave a median 0.8 of the measured value, and 0.65 to 1.1 for eight in ten. About a quarter of those were measured as diffusivities, which we multiplied by our own heat capacities. For 19 oxide and nitride films the median was 0.8 too, but that range was 0.5 to 1.6, and it predicted the changes between one laboratory's films no better than assuming none. In–Zn and In–Ga–Zn oxides read 0.45 to 0.75, and no oxide of Hf or Zr could be checked. Other temperatures are nearly unchecked, and the cold values can be much lower still, as Si₃N₄'s was at 100 K.", "at_300_k_w_per_m_k": 0.995, "along_x_y_and_z_at_300_k_w_per_m_k": [1.03, 1.03, 0.93], "by_temperature_w_per_m_k": {"100 K": 0.434, "150 K": 0.641, "200 K": 0.794, "250 K": 0.909, "300 K": 0.995, "400 K": 1.11, "500 K": 1.18, "600 K": 1.22}}, "dielectric_response": {"method": "Perturbation theory in r²SCAN+rVV10 by our DFT code, on a shifted 2×2×2 mesh, with the ions' part from the harmonic modes at Γ. One soft mode can dominate that part in a cell.", "known_error": "These weren't themselves checked against measurements. In 356 oxide cells both constants were a median 2% above those of a method in VASP, whose static constant erred by about 25% against measured oxides. That one was 1.6 to 1.8 times too high for five of nine films with much La or Zr, and only 0.4 to 0.6 of the four highest measured constants, those of Nb₂O₅, SrTa₂O₆, LaLuO₃ and a bismuth borate.", "electronic_dielectric_constant": 4.1, "static_dielectric_constant": 11.8, "mean_born_charges_e": {"Al": 2.86, "N": -2.56, "O": -2.19, "Si": 3.32, "Zr": 4.75}}, "run_times": ["r²SCAN+rVV10 relaxation, perturbation theory with a field and Allen–Feldman sums in our DFT code (98 atoms): 406 s on 16 vCPUs (AMD EPYC)."]}